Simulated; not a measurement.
{"formula": "Bi2MgO5", "space_group": "Cmcm", "property": "relaxed structure and formation energy", "method": {"name": "r²SCAN", "program": "dft", "known_error": "On oxides and halides in our tests, it missed measured formation enthalpies by 0.07 eV per atom and volumes by 1% on average. Its competing phases and elements may have used any of our builds. Put on one zero, their energies agreed within 0.13 meV per atom in nine of ten, but about one magnetic run in fifty ended in another state."}, "notes": ["The values with spin–orbit coupling rest on a further run, with no atom moved. All the others leave it out. In our tests on four compounds of Pb, formation energies lay 0.12 eV per atom below measured enthalpies on average without the coupling, and 0.03 below with it.", "The hull is built from a list of measured and predicted phases of these elements, in the same method. Most of those were relaxed by a learned potential and then loosely by DFT, which in a few left the potential's cell as it was.", "Without spin–orbit coupling, which lowers free atoms of Tl, Pb, Bi and Po, the cohesive energy is too high.", "The states at the Fermi level are averaged over about 0.1 eV.", "A label such as O1 counts that element's sites, in the structure's order.", "The formation energy is relative to rhombohedral Bi, hcp Mg and O₂ molecules.", "The relaxed crystal is itself among the listed phases, one from the Materials Project."], "caution": "Some of these results are doubtful; see the notes after them.", "structure": {"cell": {"a": 4.254, "b": 10.679, "c": 10.881}, "sites": [["Bi", "8f", 0, 0.1384, 0.0722], ["Mg", "4c", 0, 0.8128, 0.25], ["O", "4c", 0, 0.2434, 0.25], ["O", "8f", 0, 0.0559, 0.6143], ["O", "8f", 0, 0.3127, 0.5823]], "relaxed_in": "r²SCAN", "before_relaxation": {"source": "a calculated one from the Alexandria database", "space_group": "Cmcm", "cell": {"a": 4.308, "b": 10.922, "c": 10.951}, "sites": [["Bi", "8f", 0, 0.1387, 0.0707], ["Mg", "4c", 0, 0.8132, 0.25], ["O", "4c", 0, 0.2427, 0.25], ["O", "8f", 0, 0.0551, 0.6153], ["O", "8f", 0, 0.3062, 0.5815]]}}, "values": {"formation_energy_eV_per_atom": -1.437, "energy_above_hull_meV_per_atom": 135, "cohesive_energy_eV_per_atom": 4.0, "band_gap_eV": 0.0, "states_at_fermi_level_per_eV_per_atom": 0.28, "unenhanced_sommerfeld_coefficient_mJ_per_K2_per_mol_of_atoms": 0.67, "density_g_per_cm3": 7.02, "volume_Å3_per_atom": 15.45, "magnetic_order": "none", "formation_energy_with_spin_orbit_eV_per_atom": -1.318, "band_gap_with_spin_orbit_eV": 0.0, "states_at_fermi_level_with_spin_orbit_per_eV_per_atom": 0.28, "dimensions_of_bonding": 3, "is_polar": false, "nearest_neighbours_Å": {"Mg–O": 2.04, "Bi–O": 2.12}, "neighbours": {"Bi": "6 O (5 at 2.12 to 2.24 and 1 at 2.51 Å)", "Mg": "6 O (2 at 2.04, 2 at 2.25 and 2 at 2.26 Å)", "O1": "2 Bi at 2.24 Å and 2 Mg at 2.25 Å", "O2": "1 Mg at 2.04 Å and 2 Bi at 2.12 and 2.21 Å", "O3": "3 Bi (2 at 2.19 and 1 at 2.51 Å) and 1 Mg at 2.26 Å"}, "shortest_distances_of_other_pairs_Å": {"Bi–Bi": 3.35, "Bi–Mg": 3.43}, "lowest_mixture_of_other_formulas": [{"formula": "Bi2Mg4O9", "space_group": "P-3c1", "share_of_atoms": 0.469, "formation_energy_eV_per_atom": -2.036, "structure_is_from": "Alexandria"}, {"formula": "Bi4O7", "space_group": "P-1", "share_of_atoms": 0.344, "formation_energy_eV_per_atom": -1.197, "structure_is_from": "the Materials Project"}, {"formula": "BiO2", "space_group": "C2/c", "share_of_atoms": 0.188, "formation_energy_eV_per_atom": -1.1, "structure_is_from": "the Materials Project"}], "energy_above_that_mixture_meV_per_atom": 135}, "notes_on_the_results": {"notes": ["A learned potential took the relaxation's first steps, and DFT finished it. Its relaxation looked for no distortion of lower symmetry, except any that an order of spins or orbitals brings. A separate calculation of its harmonic phonons, in the same method, gave an imaginary mode. That may mean that the crystal would distort at 0 K, but in a metal or a magnet it can also be only an error of that calculation. These values are for the structure as given.", "Through its 6 O, Bi shares edges with 3 Bi and 3 Mg, and corners with 3 Bi (Bi–O–Bi 120 to 152°) and 1 Mg. Through its 6 O, Mg shares edges with 6 Bi, and corners with 2 Bi and 2 Mg (Mg–O–Mg 142°).", "Another structure of this formula, one from the Materials Project in space group Pbca, lies 101 meV per atom below the crystal. That structure has a formation energy of −1.538 eV per atom and 14.0 Å³ per atom, and is listed with 64 atoms in its primitive cell. On its own mesh of k-points, that structure's gap is 1.0 eV in r²SCAN (a full calculation, which looks between those k-points, may find it up to 1 eV narrower, or closed).", "No lower state came from starting with parallel or opposed spins.", "Its electrons could fill whole bands, but these overlap the next by at least 1.22 eV.", "By the formula's charges, its Bi has a partly filled s shell, so in the real crystal those ions may split into two valences and open a gap. In our tests BaBiO₃, SrBiO₃ and BiO₂ were metals with one Bi site, but had gaps in lower forms with two."]}, "run_times": {"relaxation_and_ground_state": ["The learned potential PET-MAD, first guess at the structure, which DFT may not use (16 atoms): 21 s on 4 vCPUs (AMD EPYC).", "r²SCAN single point, 6 runs (16 atoms): from 9 s (80 k-points, light settings) to 38 s (80 k-points, spin-polarised, light settings) on 4 vCPUs (AMD EPYC), summing to 1.7 min.", "r²SCAN single point, 5 runs: from 10 s to 15 s (both of those: 32 atoms, 40 k-points, spin-polarised, light settings) on 16 vCPUs (AMD EPYC), summing to 59 s.", "r²SCAN relaxation (16 atoms, 180 k-points, 6 steps): 12 s on 16 vCPUs (AMD EPYC).", "r²SCAN single point with band energies (16 atoms, 180 k-points, bands at 168 k-points): 15 s on 16 vCPUs (AMD EPYC).", "r²SCAN single point with density of states (16 atoms, 96 k-points, 768-point k-mesh for the density of states): 10 s on 16 vCPUs (AMD EPYC).", "r²SCAN+SOC single point with density of states (16 atoms, 96 k-points, 768-point k-mesh for the density of states): 60 s on 16 vCPUs (AMD EPYC).", "Together these used 50 vCPU-minutes."]}}